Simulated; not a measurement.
{"formula": "Ba3Sr3Sb2N2", "space_group": "P6_3/mmc", "property": "point defect", "of": {"defect": "C on Sb's site", "site": ["Sb", "2a", 0, 0, 0]}, "method": {"name": "HSE06 supercell at one k-point, with the atoms held where r²SCAN+rVV10 left them after a search in PBEsol, and corrected for its size", "program": "VASP 6.6.1, with our DFT code for the band gap and the permittivities, and pydefect 0.10.1 for the correction"}, "notes": ["Charges from +1 to −1 were calculated, in a supercell of 60 atoms whose images lie 12.6 Å apart. There, at one mean-value k-point, away from Γ, VASP relaxed twelve defect structures with PBEsol, and then, with r²SCAN+rVV10, the best at each charge that the defect held. A relaxation stops, often at its first step in the second functional, once it is predicted to gain under 4 meV more in the first or 8 meV in the second, and that gain is counted. One that runs out of steps may have up to 50 meV left. The size correction (after Kumagai and Oba) uses a static permittivity of 28 to 36 by axis. Of two sites it is on the one that is lowest at a charge of −1, by 0.03 eV in PBEsol. Its other charges were started only there, and on another site its levels may differ.", "Each charge's spin was chosen at a k-point that splits degenerate levels, and in PBEsol unless another came close there, so a higher one may be the true one. Only the nearest neighbours are listed, so longer bonds may be left out.", "The remaining notes are on the crystal's structure and ground state.", "Without spin–orbit coupling, a narrow gap in r²SCAN+rVV10 of a compound of Sb, Te, Hg or Tl can be too wide as well as too narrow."], "structure": {"cell": {"a": 7.428, "c": 12.553}, "sites": [["Ba", "6h", 0.8277, 0.6554, 0.25], ["Sr", "6g", 0.5, 0, 0], ["Sb", "2a", 0, 0, 0], ["Sb", "2c", "1/3", "2/3", 0.25], ["N", "4f", "1/3", "2/3", 0.6147]], "relaxed_in": "r²SCAN+rVV10", "starting_structure": "a calculated one from the Materials Project"}, "values": {"host_band_gap_eV": 1.34, "stable_charges": [1, 0, -1], "transition_levels": [{"charges": "+1/0", "above_valence_band_eV": 0.52, "below_conduction_band_eV": 0.83}, {"charges": "0/-1", "above_valence_band_eV": 0.85, "below_conduction_band_eV": 0.5}]}, "ground_state": {"method": "r²SCAN+rVV10", "program": "our DFT code", "energy_above_hull_meV_per_atom": 12, "magnetic_order": "none"}, "notes_on_the_results": {"notes": ["VASP then ran HSE06 on four of the defect's structures and on the perfect cell, with the atoms held. Those are the states that were stable in r²SCAN or might become so, and the hybrid hasn't tested any other charge. The valence-band top is the perfect cell's highest level, moved by r²SCAN's step from its k-point to the true top, and the gap of 1.3 eV is HSE06's by our DFT code. These values leave out spin–orbit coupling, which narrows the ground state's gap by 0.06 eV.", "As the Fermi level rises through the gap, the defect's charge goes from +1 to 0, then −1. (+1/0) lies 0.52 eV above the valence-band top and 0.83 eV below the conduction-band bottom. (0/−1) lies 0.85 eV above the valence-band top and 0.50 eV below the conduction-band bottom.", "Counting from the valence-band top, the study from r²SCAN+rVV10's energies, in the same gap, has (+1/0) at 0.43 eV; (0/−1) at 0.84 eV.", "At a charge of −1, it has 3 Sr at 2.81 to 2.93 Å, 3 Ba at 2.88 to 3.38 Å and 4 N at 3.76 to 4.70 Å, where Sb had 6 Sr at 3.71 Å, 6 Ba at 3.84 Å and 6 N at 4.52 Å (of which 3 Ba are now 4.38 to 4.65 Å away, 3 Sr are now 4.46 to 4.78 Å away and 2 N are now 4.87 to 5.38 Å away), and lies 0.9 Å off the site, and 2 Sr atoms have moved 0.6 to 0.8 Å towards the defect's site. At a charge of 0, with one unpaired electron and 76% of the atoms' spin on one C, it has 3 Sr at 2.83 to 3.16 Å, 3 Ba at 2.87 to 3.54 Å and 3 N at 3.77 to 4.38 Å, where Sb had 6 Sr at 3.71 Å, 6 Ba at 3.84 Å and 6 N at 4.52 Å (of which 3 Ba are now 4.30 to 4.66 Å away, 3 Sr are now 4.45 to 4.87 Å away and 3 N are now 4.77 to 5.36 Å away), and lies 1.0 Å off the site. At a charge of +1, with two unpaired electrons and 79% of the atoms' spin on one C, it has 3 Sr at 2.76 to 3.14 Å, 4 Ba at 3.04 to 4.02 Å and 4 N at 3.66 to 4.60 Å, where Sb had 6 Sr at 3.71 Å, 6 Ba at 3.84 Å and 6 N at 4.52 Å (of which 2 Ba are now 4.10 to 4.62 Å away, 3 Sr are now 4.48 to 4.92 Å away and 2 N are now 5.04 to 5.37 Å away), and lies 0.9 Å off the site."], "on_the_method": {"known_error": "Only two deep acceptors' levels were checked, which were 0.06 and 0.13 eV deeper than measured."}}, "run_times": {"this_property": ["Our DFT code, r²SCAN single point, 2 runs (20 atoms): 14 s (18 k-points) and 14 s (75 k-points) on 4 vCPUs (Intel Xeon 6975P-C).", "Our DFT code, r²SCAN single point with band energies, 2 runs (20 atoms, 75 k-points): 14 s (bands at 3 k-points) and 87 s (bands at 48 k-points) on 4 vCPUs (Intel Xeon).", "Our DFT code, HSE06 single point with band energies (20 atoms, 48 k-points, bands at 2 k-points): 4.2 min on 32 vCPUs (Intel Xeon).", "Our DFT code, r²SCAN single point with band energies (20 atoms, 48 k-points, bands at 4 k-points): 29 s on 4 vCPUs (Intel Xeon).", "Our DFT code, r²SCAN DFPT Γ-point phonons, permittivity and Born charges with their ground state (20 atoms, 75 k-points, further k-points of its own for the field's response): 6.2 min on 16 vCPUs (Intel Xeon).", "pydefect, finite-size charge corrections, 16 runs: 2 to 6 s each on 4 vCPUs, summing to 45 s.", "Its runs, timed or not, include those on the perfect crystal, and the semilocal search for the defect's structures."]}}